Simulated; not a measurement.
{"formula": "BaAl4Se7", "space_group": "Pc", "property": "relaxed structure and ground state", "method": {"name": "revPBE+D3", "program": "dft", "in_general": "The crystal is relaxed with density functional theory in a plane-wave PAW code, using revPBE+D3, with spin. That is revPBE, a GGA functional, with the D3(BJ) correction for dispersion forces. DFT starts from a learned potential's guess (PET-MAD or PET-OMat) where that lies near the starting structure, and from the starting structure too where the guess goes far. A few collinear magnetic orders are tried wherever a moment survives, and the relaxation keeps the starting symmetry unless such an order lowers it. All this is at 0 K, for perfectly ordered crystals, without zero-point energy, spin–orbit coupling or a Hubbard U."}, "structure": {"cell": {"a": 7.591, "b": 6.451, "c": 14.526, "beta": 121.28}, "sites": [["Ba", "2a", 0, 0.1508, 0], ["Al", "2a", 0.073, 0.3402, 0.3198], ["Al", "2a", 0.329, 0.1363, 0.8215], ["Al", "2a", 0.5613, 0.3325, 0.3074], ["Al", "2a", 0.5648, 0.492, 0.0455], ["Se", "2a", -0.0054, -0.0072, 0.2646], ["Se", "2a", 0.24, 0.3847, 0.5069], ["Se", "2a", 0.2388, 0.4841, 0.7385], ["Se", "2a", 0.471, 0.0062, 0.223], ["Se", "2a", 0.5609, 0.1333, 0.0096], ["Se", "2a", 0.7499, 0.4686, 0.7437], ["Se", "2a", 0.7861, 0.3452, 0.4963]], "relaxed_in": "revPBE+D3", "starting_structure": "a measured one from the Crystallography Open Database", "before_relaxation": {"space_group": "Pc", "cell": {"a": 7.556, "b": 6.452, "c": 14.574, "beta": 121.23}, "sites": [["Ba", "2a", 0, 0.1407, 0], ["Al", "2a", 0.0733, 0.3463, 0.3164], ["Al", "2a", 0.3305, 0.1349, 0.8208], ["Al", "2a", 0.5577, 0.3379, 0.304], ["Al", "2a", 0.5623, 0.4901, 0.0431], ["Se", "2a", 0.0007, 0.0005, 0.2641], ["Se", "2a", 0.236, 0.3924, 0.5004], ["Se", "2a", 0.2373, 0.4784, 0.7371], ["Se", "2a", 0.472, 0.0114, 0.2268], ["Se", "2a", 0.5533, 0.1367, 0.0043], ["Se", "2a", 0.7458, 0.474, 0.7389], ["Se", "2a", 0.775, 0.353, 0.4914]]}}, "values": {"volume_Å3_per_atom": 25.33, "density_g_per_cm3": 4.36, "formation_energy_eV_per_atom": -1.061, "band_gap_eV": 2.48, "least_direct_gap_eV": 2.48, "magnetic_order": "none"}, "measured": ["Measured at 93 K: a = 7.556 Å, b = 6.452 Å, c = 14.574 Å and β = 121.23° (Mei et al., Dalton Transactions, 2011; COD 7015593). The relaxed volume is 0.1% larger. In the measured cell, the relaxed fractional coordinates put every atom within 0.09 Å of its measured place."], "notes_on_the_results": {"notes": ["Relaxed BaAl₄Se₇: space group Pc, 24 atoms in the primitive cell, 25.33 Å³ per atom, 4.36 g/cm³", "Neighbours: Ba has 12 Se at 3.41 to 4.19 Å [BaSe₁₂ anticuboctahedron]. Al1, Al2, Al3 and Al4 have 4 Se at 2.34 to 2.48 Å [AlSe₄ tetrahedron, angles 98 to 126°]. Se1, Se4 and Se5 have 2 Al at 2.35 to 2.38 Å (98 to 100° apart) and 2 Ba (1 at 3.41 to 3.52 and 1 at 4.00 to 4.19 Å). Se2 and Se7 have 2 Al at 2.34 to 2.38 Å (100 to 101° apart) and 2 Ba at 3.48 to 3.88 Å. Se3 and Se6 have 3 Al at 2.41 to 2.48 Å and 1 Ba at 3.78 Å. The shortest Al–Al distance is 3.56 Å.", "Formation energy: −1.061 eV per atom, from bcc Ba (space group Im-3m), fcc Al (space group Fm-3m) and trigonal Se (space group P3_121).", "Magnetism: no moments survive from a start with parallel spins.", "Band gap (revPBE+D3): 2.48 eV, direct, at the zone-boundary point k = (0, 0.5, 0). Here k is in the reciprocal axes of the conventional cell."]}, "run_times": {"this_calculation": ["The learned potential PET-MAD, first guess at the structure, which DFT may not use (24 atoms): 9 s on 4 vCPUs (AMD EPYC).", "revPBE+D3 single point (24 atoms, 18 k-points, spin-polarised): 28 s on 4 vCPUs (AMD EPYC).", "revPBE+D3 single point (24 atoms, 72 k-points): 13 s on 16 vCPUs (AMD EPYC).", "revPBE+D3 relaxation (24 atoms, 18 k-points, 6 steps): 18 s on 16 vCPUs (AMD EPYC).", "revPBE+D3 single point with band energies, 2 runs (24 atoms, 18 k-points): 14 s (bands at 30 k-points) and 23 s (bands at 58 k-points) on 16 vCPUs (AMD EPYC).", "revPBE+D3 single point with band energies (24 atoms, 18 k-points, bands at 10 k-points): 22 s on 4 vCPUs (AMD EPYC).", "s-dftd3, D3 dispersion energies at several volumes (24 atoms): 1 s on 4 vCPUs (AMD EPYC).", "Together these used 22 vCPU-minutes."]}}